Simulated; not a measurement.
{"formula": "NbRuIrPt", "space_group": "Pmmm", "property": "relaxed structure and formation energy", "method": {"name": "r²SCAN", "program": "dft", "known_error": "On alloys and other crystals with few anions or none in our tests, it missed measured formation enthalpies by 0.05 eV per atom and volumes by 1.5% on average. Its competing phases and elements may have used any of our builds. Put on one zero, their energies agreed within 0.13 meV per atom in nine of ten, but about one magnetic run in fifty ended in another state."}, "notes": ["A learned potential took the relaxation's first steps, and DFT finished it. No distortion of lower symmetry was looked for, except any that an order of spins or orbitals brings, so the crystal may be unstable against one.", "The values with spin–orbit coupling rest on a further run, with no atom moved. All the others leave it out.", "The hull is built from a list of measured and predicted phases of these elements, in the same method. Most of those were relaxed by a learned potential and then loosely by DFT, which in a few left the potential's cell as it was.", "In our tests the cohesive energies of 22 transition metals missed by 0.4 eV per atom on average, and a compound carries its elements' errors in proportion.", "The states at the Fermi level are averaged over about 0.1 eV.", "The formation energy is relative to bcc Nb, hcp Ru, fcc Ir and fcc Pt.", "Our list of phases has no other structure of this formula, so none was compared."], "values": {"formation_energy_eV_per_atom": -0.583, "energy_above_hull_meV_per_atom": 5, "cohesive_energy_eV_per_atom": 6.97, "band_gap_eV": 0.0, "states_at_fermi_level_per_eV_per_atom": 0.38, "unenhanced_sommerfeld_coefficient_mJ_per_K2_per_mol_of_atoms": 0.91, "density_g_per_cm3": 16.22, "volume_Å3_per_atom": 14.88, "magnetic_order": "none", "formation_energy_with_spin_orbit_eV_per_atom": -0.58, "band_gap_with_spin_orbit_eV": 0.0, "states_at_fermi_level_with_spin_orbit_per_eV_per_atom": 0.39, "dimensions_of_bonding": 3, "is_polar": false, "nearest_neighbours_Å": {"Ir–Pt": 2.74, "Nb–Ru": 2.74}, "neighbours": {"Nb": "4 Ru at 2.74 Å, 4 Ir at 2.76 Å and 4 Pt at 2.79 Å [cuboctahedron]", "Ru": "4 Nb at 2.74 Å, 4 Pt at 2.76 Å and 4 Ir at 2.79 Å [cuboctahedron]", "Ir": "4 Pt at 2.74 Å, 4 Nb at 2.76 Å and 4 Ru at 2.79 Å [cuboctahedron]", "Pt": "4 Ir at 2.74 Å, 4 Ru at 2.76 Å and 4 Nb at 2.79 Å [cuboctahedron]"}, "shortest_distances_of_other_pairs_Å": {"Nb–Nb": 3.83, "Ru–Ru": 3.83, "Ir–Ir": 3.83, "Pt–Pt": 3.83}, "lowest_mixture_of_other_formulas": [{"formula": "Nb2Ru3Pt3", "space_group": "Pmmm", "share_of_atoms": 0.667, "formation_energy_eV_per_atom": -0.538, "structure_is_from": "Alexandria"}, {"formula": "NbIr3", "space_group": "P6_3/mmc", "share_of_atoms": 0.333, "formation_energy_eV_per_atom": -0.687, "structure_is_by_analogy": true}], "energy_above_that_mixture_meV_per_atom": 5}, "structure": {"cell": {"a": 3.828, "b": 3.909, "c": 3.977}, "sites": [["Nb", "1a", 0, 0, 0], ["Ru", "1f", 0.5, 0.5, 0], ["Ir", "1d", 0.5, 0, 0.5], ["Pt", "1g", 0, 0.5, 0.5]], "relaxed_in": "r²SCAN", "before_relaxation": {"source": "a calculated one from the Alexandria database", "space_group": "Pmmm", "cell": {"a": 3.866, "b": 3.936, "c": 4.004}, "sites": [["Nb", "1a", 0, 0, 0], ["Ru", "1f", 0.5, 0.5, 0], ["Ir", "1d", 0.5, 0, 0.5], ["Pt", "1g", 0, 0.5, 0.5]]}}, "notes_on_the_results": {"notes": ["The NbIr₃ in the mixture lies 9 meV per atom below a measured form, which is in space group Pm-3m (COD 1538111).", "No lower state came from starting with parallel or opposed spins."]}, "run_times": {"relaxation_and_ground_state": ["The learned potential PET-MAD, first guess at the structure, which DFT may not use (4 atoms): 9 s on 4 vCPUs (AMD EPYC).", "r²SCAN single point, 13 runs: from 6 s (4 atoms, 588 k-points, light settings) to 22 s (8 atoms, 294 k-points, spin-polarised, light settings) on 4 vCPUs (AMD EPYC), summing to 2.3 min.", "r²SCAN relaxation (4 atoms, 640 k-points, 5 steps): 14 s on 4 vCPUs (AMD EPYC).", "r²SCAN relaxation (4 atoms, 3,456 k-points, 4 steps): 13 s on 16 vCPUs (AMD EPYC).", "r²SCAN single point with band energies (4 atoms, 686 k-points, bands at 576 k-points): 16 s on 4 vCPUs (AMD EPYC).", "r²SCAN single point with density of states (4 atoms, 2,304 k-points): 21 s on 4 vCPUs (AMD EPYC).", "r²SCAN+SOC single point with density of states (4 atoms, 2,304 k-points): 15 s on 16 vCPUs (AMD EPYC).", "Together these used 21 vCPU-minutes."]}}